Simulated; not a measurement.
{"step": "O–H + H on an anion → bare O + H₂, in a cell of charge +1", "site": "a dangling bond on O, backed by one Si", "place": "5.3 Å into the amorphous SiO₂ from interface 1, strained Si₀.₇₅Ge₀.₂₅(001) under SiO₂", "stack": "SiO₂ on strained Si₀.₇₅Ge₀.₂₅(001)", "series": ["the step X–H + H on an anion → bare X + H₂, in a cell of charge +1 (X is the site's own atom), at the dangling bonds in a stack of SiO₂ on strained Si₀.₇₅Ge₀.₂₅(001)", "X–H + H on an anion → bare X + H₂, in a cell of charge +1 (X is the site's own atom), at the dangling bond that H115 leaves in a stack of SiO₂ on Si(001) (model 3), and in stacks of the same bonding, by the channel's share of Ge"], "model": "The clean cell has 208 atoms and is 10.9 × 10.9 Å in the plane. It repeats 18 Å of Si₀.₇₅Ge₀.₂₅ and 12 Å of amorphous SiO₂, with no vacuum. In the plane the Si₀.₇₅Ge₀.₂₅ has r²SCAN's lattice constant of Si (a = 5.444 Å). The alloy is ordered, but its atoms that bond to the film's anions are all Si, and so are those that bear H. Its band edges are those of a 16-atom cell of another order, which in r²SCAN lay within 0.06 eV (about 10% of the gap) of the mean of six random 64-atom ones. The film is one small, fully bonded network of about 2.2 g/cm³, which stands in for the glass. The channel's atoms with one, two and three bonds to O number 2, 5 and 2 at interface 1, and 2, 5 and 0 at interface 2. The cell has the bonds of a model of SiO₂ on Si(001). That is one of 48 networks that were annealed by switching bonds under a model of springs, with six H atoms on chosen sorts of site. The learned potential PET-MAD relaxed the lowest, and r²SCAN chose among eight for a low energy, a clean gap, a small field in the channel and a usual density. The cell was aged until 47 anneals and pushes with PET-MAD proposed nothing that r²SCAN put 0.01 eV lower. r²SCAN then relaxed its atoms and its period. A real interface has many local structures, and this is only one. The disorder of so small a cell leaves a built-in field of about 0.5 V/nm in the film, in HSE06, which shifts its levels with depth. The alloy's order has two planes of pure Si and two of half Ge in turn, which a trend with depth will follow. The three planes beside interface 2 have no Ge.", "method": "Plane-wave PAW DFT in our DFT code, with waves that fade out about a cutoff of 510 eV and end at 561, the one k-point (¼, ¼, ¼) and 0.01 eV of Gaussian smearing. A model of springs sketched routes for this step, with its possible partners and the sides from which they meet. PET-MAD and another learned potential followed those, and proposed 5 routes. The meta-GGA r²SCAN took a single point at each one's top, and relaxed the ends of each, with all atoms free in a fixed lattice. It ran a climbing-image nudged elastic band of five inner images on 2 of them, and the one with about the lowest top is given, with a preference for the named bonds and for low ends. The values in the screened hybrid HSE06 and the double range-separated hybrid HISS are single points on r²SCAN's structures. A charge's periodic images are removed by this study's own solution of Komsa and Pasquarello's model for layered dielectrics. A band edge is the bulk's in the same functional, lined up by the potential in its layer. Every functional's start, top and end were solved with a search for lower electronic states. This is one step at one site of one model, and another mechanism can be lower. The energies have no vibrations, tunnelling or temperature.", "known_errors": "Against 10 measured activation energies of H₂'s reaction with dangling bonds and of the H's loss, with zero-point terms, HSE06 was 0.35 eV off on average (16% of their size). That missed our marks, but beat predicting no change between like cases. The others' mean misses were: HISS 0.36 eV (17%), r²SCAN 0.39 eV (18%). At the Si and Ge of a channel, its barriers counted from H₂ in the gas were on average 0.33 eV too low (21%), and its energies to free an H atom 0.48 eV too high (18%). Some of the measured barriers count from H₂ dissolved in the oxide, which could move that first error by 0.1 eV (6%) either way. Those are all in Si, SiGe, SiC or SiO₂, and no other material's, passivant's or step's energy was checked. In 162 cases drawn at random, a wider search from another seed found a top over 0.1 eV lower in r²SCAN for 11, by up to 1.05 eV (65% of its barrier). In 124 cases, VASP's r²SCAN barrier on the same structures differed by 0.01 eV on average (0.9%).", "notes": ["The hybrids' values are single points on r²SCAN's path.", "In HSE06, HISS and r²SCAN the top has a hole in the stack's own bands, or on atoms further from the site. Its energy then may depend on this thin cell, so no barrier or reaction energy uses it.", "In HSE06, HISS and r²SCAN the end has two holes in the stack's own bands, or on atoms further from the site. Its energy then may depend on this thin cell, so no barrier or reaction energy uses it."], "conventions": "The reaction energy is the end's less the start's. Each is this route's own local minimum, with the reactants or the products side by side, and their lowest form can lie well under it. Atoms keep their numbers in the clean stack, but for added ones and the site's own H, which follow those, and z runs across the layers. Each near atom is given in one periodic image, so a bond may cross the cell's edge. An IAO charge is an atom's charge in our DFT code's intrinsic atomic orbitals. This thin cell's gap is wider than the bulk's, so it can hold a carrier on atoms that it would leave in a thick layer.", "bonds_in_r²SCAN": {"broken": ["O114–H209", "O114–H210"], "formed": ["H209–H210"]}, "paths": {"r²SCAN": {"note": "These energies are of the electronic state that the band followed. With the atoms unmoved, the search for lower states lowered the top by 1.13 eV. Only the start, top and end were searched.", "distance_along_it_angstrom": [0.0, 1.4, 2.56, 3.67, 4.95, 5.98, 7.1], "uncorrected_energy_eV": [0.0], "lengths_angstrom": {"O114–H209": [0.97, 0.98, 2.36, 2.44, 2.76, 3.18, 2.28], "O114–H210": [1.05, 1.0, 0.96, 1.0, 2.01, 2.6, 3.03], "O148–H210": [1.46, 1.74, 1.95, 2.74, 3.45, 3.77, 4.21], "H209–H210": [1.65, 1.59, 2.43, 1.46, 0.76, 0.75, 0.75]}}}, "hydrogen's_vibrations_in_r²SCAN": {"moving_atoms_with_all_others_held": ["H209", "H210"], "harmonic_modes_per_cm": {"start": [350, 827, 936, 1625, 2219, 3634], "top": ["110i", 164, 201, 448, 882, 3612], "end": [152, 188, 280, 470, 549, 4257]}, "zero_point_energy_to_add_eV": {"barrier": {"H": -0.266, "D": -0.188}, "reverse_barrier": {"H": -0.037, "D": -0.026}, "reaction_energy": {"H": -0.229, "D": -0.162}}}, "electrons_in_HSE06": {"gap of Si₀.₇₅Ge₀.₂₅, eV": 0.91, "start": {"iao_charges": {"H209": 0.47, "H210": 0.41, "O114": -0.69, "O148": -0.89}}, "top": {"iao_charges": {"H209": 0.0, "H210": 0.4, "O114": -0.85, "O148": -0.92}, "hirshfeld_spins": {"H209": 0.83}}, "end": {"iao_charges": {"H209": 0.03, "H210": -0.04, "O114": -0.85, "O148": -0.91}, "hirshfeld_spins": {"O114": 0.33}}}, "ends_in_r²SCAN": {"start": [{"atom": "H209", "bonds_angstrom": {"O114": 0.968}}, {"atom": "H210", "bonds_angstrom": {"O114": 1.046}}, {"atom": "O114", "bonds_angstrom": {"H209": 0.968, "H210": 1.046, "Si124": 1.749}, "bond_angles_degrees": [110.1, 119.4, 127.2]}, {"atom": "O148", "bonds_angstrom": {"Si142": 1.654, "Si119": 1.664}, "bond_angles_degrees": [144.7]}], "end": [{"atom": "H209", "bonds_angstrom": {"H210": 0.751}}, {"atom": "H210", "bonds_angstrom": {"H209": 0.751}}, {"atom": "O114", "bonds_angstrom": {"Si124": 1.56}}, {"atom": "O148", "bonds_angstrom": {"Si142": 1.586, "Si119": 1.602}, "bond_angles_degrees": [158.1]}]}, "near_atoms_in_r²SCAN_angstrom": {"start": {"H210": [0.22, 0.23, 0.27], "O114": [-0.23, -0.27, -0.53], "O148": [0.81, 0.89, 1.43], "Si124": [-0.13, 0.13, -2.23], "H209": [-0.99, -0.79, -0.21], "O168": [1.54, 1.97, -0.69], "O162": [-1.17, -0.57, 2.27], "Si142": [0.1, 0.3, 2.8], "Si119": [2.02, 1.86, 0.84], "O166": [-0.36, 1.71, -2.35], "O157": [1.3, -0.34, -2.72], "Si126": [0.41, 2.85, -1.47], "O177": [-1.34, -0.74, -2.76], "O147": [-0.58, 3.44, -0.35], "O158": [3.28, -0.73, -1.04], "O180": [3.43, 1.1, 0.85], "O178": [1.18, -0.63, 3.52], "Si136": [-2.65, -1.02, 2.83], "O207": [-0.32, 1.55, 3.7], "O164": [2.1, 3.3, 1.54], "O150": [-3.47, -1.82, 1.69], "O165": [-3.43, 0.36, 3.16], "O149": [-4.03, -2.31, -0.76], "O181": [3.33, 0.91, 3.6], "O194": [-4.1, 2.54, 1.7], "O193": [5.08, 1.29, -1.19], "O182": [5.31, -0.71, 0.62]}, "top, those over 0.1 Å from the start": {"H210": [0.0, 0.0, 0.0], "O114": [-0.39, -0.46, -0.76], "H209": [-2.33, 0.7, -0.06], "O157": [1.33, -0.27, -2.8], "O177": [-1.25, -0.65, -3.16]}, "end, those over 0.1 Å from the start": {"H210": [-3.03, 0.77, -0.06], "O114": [-0.33, -0.43, -0.69], "O148": [0.83, 1.13, 1.59], "Si124": [-0.15, 0.05, -2.17], "H209": [-2.36, 0.44, -0.16], "O157": [1.34, -0.27, -2.82], "O177": [-1.22, -0.64, -3.22], "O207": [-0.3, 1.45, 3.86], "O164": [2.2, 3.38, 1.44]}}, "other_routes_in_r²SCAN": ["Its top lies 0.04 eV over the given one's."], "run_times": ["r²SCAN relaxation in our DFT code (208 atoms): 37 s on 16 vCPUs (AMD EPYC).", "r²SCAN single point with a search for lower states in our DFT code, 5 runs (207 to 209 atoms): 97 to 1,178 s each on 16 vCPUs (AMD EPYC, Intel Xeon).", "sketches of the reaction's routes from a model of springs: 6 s on 2 vCPUs (AMD EPYC).", "searches for saddles and their ends with a learned potential, and not DFT (209 atoms): 152 s on one shared H100.", "r²SCAN single point in our DFT code, 5 runs (209 atoms): 53 to 146 s each on 16 vCPUs (AMD EPYC, Intel Xeon).", "r²SCAN relaxation of a reaction's end in our DFT code, 11 runs (207 to 209 atoms): 56 to 549 s each on 16 vCPUs (AMD EPYC, Intel Xeon).", "search of the reaction's routes with the learned potential PET-MAD (209 atoms): 852 s on 16 vCPUs (AMD EPYC).", "r²SCAN elastic band in our DFT code, 2 runs (209 atoms): 1,936 to 3,259 s each on 16 vCPUs (AMD EPYC).", "HSE06 single point with a search for lower states in our DFT code, 5 runs (207 to 209 atoms): 424 to 2,023 s each on 32 vCPUs (AMD EPYC, Intel Xeon).", "HISS single point with a search for lower states in our DFT code, 5 runs (207 to 209 atoms): 414 to 5,635 s each on 32 vCPUs (AMD EPYC, AMD EPYC 9755).", "r²SCAN displacements of hydrogen in our DFT code, 3 runs (209 atoms): 208 to 468 s each on 16 vCPUs (AMD EPYC, Intel Xeon 6975P-C)."]}